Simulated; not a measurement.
{"formula": "InGa6Al", "space_group": "Amm2", "property": "electric field gradients and quadrupole couplings", "method": {"name": "r²SCAN", "program": "dft", "known_error": "In our tests on 74 crystals, 83 quadrupole couplings of various elements lay typically 10% from the measured ones, and within 25% four times in five, though small ones can be far off."}, "notes": ["The gradients are for atoms at rest. Vzz is the tensor's principal value of largest size. A coupling is the size of eQVzz/h, for the isotope's tabulated quadrupole moment Q (Stone, IAEA, INDC(NDS)-0833, 2021). A site's number counts its element's sites in the structure's order.", "Spin–orbit coupling is left out, which can move the gradients at and beside In. In our tests it moved some heavy elements' by next to nothing, and Bi's in Bi₂Se₃ by over half."], "caution": "Some of these results are doubtful; see the notes after them.", "values": {"sites": {"In": {"Vzz_1e21_V_per_m2": -5.26, "asymmetry": 0.16, "isotope": "115In", "quadrupole_coupling_size_MHz": 98.2, "highest_NQR_line_MHz": 16.3}, "Ga1": {"Vzz_1e21_V_per_m2": -3.92, "asymmetry": 0.7, "isotope": "69Ga", "quadrupole_coupling_size_MHz": 16.2, "highest_NQR_line_MHz": 8.73}, "Ga2": {"Vzz_1e21_V_per_m2": -2.82, "asymmetry": 0.07, "isotope": "69Ga", "quadrupole_coupling_size_MHz": 11.7, "highest_NQR_line_MHz": 5.84}, "Ga3": {"Vzz_1e21_V_per_m2": -1.7, "asymmetry": 0.55, "isotope": "69Ga", "quadrupole_coupling_size_MHz": 7.04, "highest_NQR_line_MHz": 3.69}, "Ga4": {"Vzz_1e21_V_per_m2": 2.1, "asymmetry": 0.96, "isotope": "69Ga", "quadrupole_coupling_size_MHz": 8.69, "highest_NQR_line_MHz": 4.96}, "Al": {"Vzz_1e21_V_per_m2": -0.42, "asymmetry": 0.1, "Vzz_axis": "along c", "isotope": "27Al", "quadrupole_coupling_size_MHz": 1.51, "highest_NQR_line_MHz": 0.451}}}, "structure": {"cell": {"a": 3.71, "b": 9.54, "c": 8.597}, "sites": [["In", "2a", 0, 0, 0], ["Ga", "2a", 0, 0, 0.486], ["Ga", "2b", 0.5, 0, 0.2611], ["Ga", "4d", 0, 0.2305, 0.6632], ["Ga", "4e", 0.5, 0.251, 0.4057], ["Al", "2b", 0.5, 0, 0.7276]], "relaxed_in": "r²SCAN", "starting_structure": "a calculated one from the Alexandria database"}, "ground_state": {"method": "r²SCAN", "program": "dft", "energy_above_hull_meV_per_atom": 139, "magnetic_order": "none"}, "notes_on_the_results": {"notes": ["At Al, a coarser mesh of k-points changes the gradient by 6%.", "By Löwdin's projections, Al's p orbital along the axis of Vzz holds 0.63 electrons, and the two across it 0.59 each on average. These counts move charge from anions to cations, so they compare only between sites with like neighbours, and to about 0.03 electron. In our tests an imbalance of under 0.2 electron followed the gradient poorly.", "At In, Ga1, Ga2, Ga3 and Ga4, a coarser mesh of k-points may change the gradient by up to a quarter, or by 0.04 × 10²¹ V/m² where it is small.", "Where the asymmetry is near 1, Vzz's sign and axis say little.", "The remaining notes are on the crystal's structure and ground state.", "The crystal's relaxation moved far from the starting structure."]}, "run_times": {"this_property": ["r²SCAN single point with electric field gradients, 2 runs (8 atoms): 19 s (1,300 k-points) and 31 s (2,600 k-points) on 16 vCPUs (AMD EPYC).", "r²SCAN single point (8 atoms, 576 k-points): 45 s on 4 vCPUs (AMD EPYC).", "Together these used 16 vCPU-minutes."]}}